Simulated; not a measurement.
{"formula": "Ni6IrPt", "space_group": "P4/mmm", "property": "magnetocrystalline anisotropy and orbital moments", "method": {"name": "r²SCAN with spin–orbit coupling, in the projected form, by second variation, summed by tetrahedra, without the spins' canting", "program": "dft", "known_error": "On 20 ferromagnetic metals in our tests, given their measured structures and orders, it had the measured easy direction for 16 and the anisotropy constant within a factor of two for 10, but another order can reverse its sign. r²SCAN has no unique form for spins that can tilt. On 60 random magnets with small cells, in the DFT code but with smearing, older PAW data and coarser k-meshes, the spin–orbit part in its multicollinear form, which we trust less, differed from the projected form's by a median of 21%, and had the other sign for 6."}, "notes": ["The anisotropy field is 2K/M, the magnetic hardness is √(K/μ₀M²), and the bound on the energy product is for a coercivity as large as that field.", "With so heavy an element, second variation can be a third off a self-consistent result.", "The anisotropy is for 0 K, and includes the dipolar energy. We haven't tested the orbital moments against measurements.", "An element's sites are numbered as they come in the structure.", "The remaining notes are on the crystal's structure and ground state.", "The magnetic orders were compared without spin–orbit coupling, which is strong on Ir, and can change which is lowest.", "r²SCAN can give a metal moments that are too large, or that the real one lacks, and can choose the wrong order."], "structure": {"cell": {"a": 3.611, "c": 7.222}, "sites": [["Ni", "1a", 0, 0, 0], ["Ni", "1b", 0, 0, 0.5], ["Ni", "4i", 0, 0.5, 0.2465], ["Ir", "1c", 0.5, 0.5, 0], ["Pt", "1d", 0.5, 0.5, 0.5]], "relaxed_in": "r²SCAN", "starting_structure": "a calculated one from the Alexandria database"}, "values": {"anisotropy_constant_MJ_per_m3": 5.88, "anisotropy_energy_meV_per_magnetic_atom": 0.49, "easy_axis": "c", "direction_is_clear_of_the_k_point_error": true, "anisotropy_field_T": 18, "magnetic_hardness_parameter": 3.37, "bound_on_the_energy_product_kJ_per_m3": 130, "spin_magnetisation_T": 0.81, "orbital_moments_μB": {"spins along c": {"Ni1": 0.041, "Ni2": 0.0, "Ni3": 0.062, "Ir": 0.174, "Pt": 0.122}, "spins along a": {"Ni1": 0.065, "Ni2": 0.043, "Ni3": 0.043, "Ir": 0.17, "Pt": 0.118}}}, "ground_state": {"method": "r²SCAN", "program": "dft", "energy_above_hull_meV_per_atom": 21, "magnetic_order": "ferromagnetic"}, "notes_on_the_results": {"notes": ["Spin–orbit coupling is added to the collinear state by second variation. In r²SCAN the spin moments within atomic spheres are Ni1 0.95, Ni2 0.95, Ni3 0.96, Ir 0.84, Pt 0.32 μB. The magnetic atoms are taken to be those of Ni1, Ni2, Ni3 and Ir.", "The easy axis is c. Spins at right angles to it, along a, cost 0.49 meV per magnetic atom more, so K = 5.88 MJ/m³, to within about 0.30 from the k-points and how they are summed.", "In meV per magnetic atom, the energy along a less that along c is made of +0.49 from spin–orbit coupling in second variation with smearing, +0.01 from removing the smearing and +0.00 from the dipolar fields between the atoms (without a sample's shape). Half the change in each element's spin–orbit energy is Ni −0.06, Ir +0.29, Pt +0.18. That splits what two elements cause together equally between them, and would add up to the first part if second order were exact.", "Orbital moments are means over a site's atoms, projected on orthogonalised (Löwdin) atomic orbitals, in second variation, and positive where parallel to the atom's spin.", "The dipolar part is summed over the spin density of the run without spin–orbit coupling. It leaves out each atom's field on itself, taking an atom to be all the points that lie nearest to it.", "In its projected form, r²SCAN sees the spin density only along the direction that is being tested, so a tilt of the spins away from that direction has no exchange field. Symmetry lets the spins cant when they lie along some of these directions. The projected form leaves out the energy of that canting, which can exceed the whole anisotropy, and reverse its sign.", "The finest k-mesh has 3,456 points. The directions' energies are summed on it by tetrahedra, which have no smearing but converge more slowly with the k-mesh. The density, the spin and orbital moments and the elements' shares have a Gaussian smearing of 0.1 eV. The PAW data and the cutoff, of 627 eV, are the defaults of the DFT code."]}, "run_times": {"this_property": ["r²SCAN single point (8 atoms, 432 k-points, spin-polarised): 48 s on 4 vCPUs (Intel Xeon).", "NumPy and SciPy, dipolar sum over the spin density: 7 s on 4 vCPUs (Intel Xeon).", "r²SCAN single point with force-theorem magnetic anisotropy, continued from the converged state (8 atoms, 432 k-points, 3,456-point k-mesh for the non-self-consistent bands, spin-polarised): 6.5 min on 4 vCPUs (Intel Xeon).", "Together these used 30 vCPU-minutes."]}}